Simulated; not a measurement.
{"formula": "Dy3AgGeS7", "space_group": "P6_3", "property": "point defect", "of": {"defect": "Mg on Dy's site"}, "method": {"name": "r²SCAN supercell at one k-point, searched from several starting structures in PBEsol, corrected for its size, and set against HSE06's band edges", "program": "VASP 6.6.1, with our DFT code for the band edges and the permittivity, and pydefect 0.10.1 for the correction", "known_error": "Twenty-four acceptors' levels were 0.26 eV from measured ones on average, and mostly too deep, and localised holes were up to 0.8 eV too deep; formation energies were 0.5 eV off for Schottky and Frenkel pairs, nearly all in halides, and a like calculation of neutral oxygen vacancies was 0.8 eV off."}, "notes": ["Charges from +1 to −1 were calculated, in a supercell of 48 atoms whose images lie 10.0 Å apart. There, at one mean-value k-point, away from Γ, VASP relaxed eleven defect structures with PBEsol, and then, with r²SCAN, the best at each charge that the defect held. A relaxation stops, often at its first step in the second functional, once it is predicted to gain under 4 meV more in the first or 8 meV in the second, and that gain is counted. One that runs out of steps may have up to 50 meV left. The size correction (after Kumagai and Oba) uses a static permittivity of 15.8 to 16.3 by axis.", "Aligned by the mean electrostatic potential, HSE06's valence-band top lies 0.40 eV below r²SCAN's, and its conduction-band bottom 0.20 eV above r²SCAN's, whose gap is 2.33 eV with the supercell's settings. The 4f electrons of Dy are held in the core, so any band edge, level or trapping that they would bring is left out. Unless it is said below, a deep level stays put while those edges move, so its depth changes by that edge's shift.", "The remaining notes are on the crystal's structure and ground state.", "Dy is calculated as trivalent, with its 4f electrons held in the core, so their moment and levels are left out. Its PAW file is pslibrary's, regenerated with an added f projector that was set by agreement with VASP.", "r²SCAN puts Cu's and Ag's filled d levels too high, so such a compound's gap is typically 0.6 to 1.1 eV too narrow, and can close."], "caution": "Some of these results are doubtful; see the notes after them.", "values": {"host_band_gap_eV": 2.92, "stable_charges": [0, -1], "further_charges_may_be_stable": true, "transition_levels": [{"charges": "0/-1", "above_valence_band_eV": 0.5, "below_conduction_band_eV": 2.43, "kind": "hole localised at the defect"}], "formation_energy_with_fermi_level_at_valence_band_top_eV": {"+1": 1.91, "0": 1.68, "-1": 2.18}, "formation_energy_with_fermi_level_in_mid_gap_eV": 0.72, "growth_for_these_energies": {"favours_the_defect": "most", "chemical_potentials_from_elements_at_0_K_eV": {"Mg": -3.58, "Dy": -5.96}, "in_equilibrium_with": ["the phases into which the crystal would decompose, in its place", "solid GeS₂ from the Materials Project", "solid Dy₂S₃ (structure by analogy)", "solid Dy₆S₁₁ (structure by analogy)", "solid Dy₆MgGe₂S₁₄ from the Materials Project"]}, "unpaired_electrons_outside_4f_shells": {"0": 1, "-1": 0}}, "structure": {"cell": {"a": 9.981, "c": 5.774}, "sites": [["Ag", "2a", 0, 0, 0], ["Dy", "6c", 0.1332, 0.361, 0.3978], ["Ge", "2b", "1/3", "2/3", 0.813], ["S", "2b", "1/3", "2/3", 0.1919], ["S", "6c", 0.107, 0.275, 0.9366], ["S", "6c", 0.1016, 0.5807, 0.6514]], "relaxed_in": "r²SCAN", "starting_structure": "a guess, made by putting other elements into another crystal's structure, and relaxing or resizing it with learned potentials"}, "ground_state": {"method": "r²SCAN", "program": "our DFT code", "energy_above_hull_meV_per_atom": 10, "magnetic_order_without_4f_moments": "none"}, "notes_on_the_results": {"notes": ["At the level (0/−1) the hole is localised on and around one Ag (one with 3 S neighbours). Its energy is taken from the orbital that it empties, in the distorted cell with that orbital filled, since r²SCAN would spread it out, and moves with the valence-band top from r²SCAN to HSE06. In our tests holes that spread this far over their neighbours came out 0.2 to 0.3 eV too deep in a cell of the usual size. It isn't known whether the defect can turn positive, since no starting structure put a second hole into the first one's distortion.", "At a charge of −1, it has 5 S at 2.54 to 2.87 Å, where Dy had 8 S at 2.77 to 3.20 Å and 1 Ag at 3.21 Å (of which 1 Ag is now 3.43 Å away and 3 S are now 3.18 to 3.80 Å away), and lies 0.6 Å off the site. At a charge of 0 the defect has the localised hole. 31% of its orbital is on one Ag, with 40% in all on three S nearby. The Ag's 3 bonds to S, of 2.40 to 2.54 Å, shorten by between 0.00 and 0.04 Å. The Ag moves 0.19 Å relative to those neighbours.", "At a charge of +1 it or the atoms near it can rearrange, but the best such structure that was found misses being stable by 0.23 eV where it comes nearest: it has 6 S at 2.58 to 3.14 Å and 1 Ag at 3.00 Å, where Dy had 8 S at 2.77 to 3.20 Å and 1 Ag at 3.21 Å (of which 2 S are now 3.35 to 3.48 Å away), and lies 0.7 Å off the site, and one S atom has moved 1.1 Å off its site, and two S have formed a bond of 2.16 Å.", "These energies put the crystal 10 meV per atom above its competing phases of other formulas, which is within the functional's error, so it is taken as level with them, which narrows the chemical potentials' range or fixes them.", "The following capture's numbers are only for information, and aren't settled, since the carrier is loosely trapped, and in GaN such a one's emission came out 0.8 eV too low. At a charge of 0 the defect can capture an electron from the conduction-band bottom, which frees 2.43 eV. The atoms then move, by 4.1 amu^½ Å in mass-weighted distance, and give 0.39 eV to phonons, so the emission peaks at 2.04 eV. Of that relaxation, 0.16 eV is the correction for the cell's size, mostly for the ions' polarisation beyond it. The motion and its forces are only those within the cell. By the forces that set off that motion, the phonons' mean energy is 25 meV, and so the Huang–Rhys factor is 16. That makes the band 0.23 eV wide at half its height in the cold, and 0.35 eV at 300 K. The two states' parabolas cross 2.7 eV up, which is the classical barrier to capture without light. Any error in HSE06's gap passes into these energies.", "Whether the perfect crystal traps a hole as deeply isn't known.", "With the Fermi level less than 0.75 eV below the conduction-band bottom its energy is below zero, so it would form until it had pushed the Fermi level back.", "Only the nearest neighbours are listed, so longer bonds may be left out. HSE06 often makes so wide a gap too narrow, by a few tenths of an eV or, in the widest, by over 2 eV, so levels may lie further from one edge or both than is given, and one just inside the true gap may be missed. The edges' error also passes into the formation energies of charged states, and of those with a shallow or localised carrier."]}, "run_times": {"this_property": ["Our DFT code, r²SCAN single point (24 atoms, 36 k-points): 14 s on 4 vCPUs (AMD EPYC).", "Our DFT code, HSE06 single point with band energies (24 atoms, 36 k-points, bands at 4 k-points): 11 min on 16 vCPUs (Intel Xeon).", "Our DFT code, r²SCAN single point with band energies (24 atoms, 45 k-points, bands at 4 k-points): 22 s on 4 vCPUs (AMD EPYC).", "Our DFT code, r²SCAN DFPT Γ-point phonons, permittivity and Born charges with their ground state (24 atoms, 45 k-points, 288-point k-mesh for the field's response in a reduced basis): 26 min on 16 vCPUs (Intel Xeon).", "pydefect, finite-size charge corrections, 25 runs: 2 to 3 s each on 4 vCPUs (AMD EPYC), summing to 60 s.", "Its runs, timed or not, include those on the perfect crystal, and any on an element, but not those behind its hull of competing phases."]}}